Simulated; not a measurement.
{"formula": "Ca2BiSbO6", "space_group": "R-3", "property": "effective masses", "method": {"name": "r²SCAN without spin–orbit coupling or phonons, as the bare bands' conductivity masses, averaged over each edge's carriers at 300 K", "program": "The DFT code and BoltzTraP2 26.3.1", "known_error": "Without spin–orbit coupling, masses in compounds of Tl, Pb, Bi, Po or At can be far off, and in our tests on two lead chalcogenides were about four times the measured ones or more."}, "notes": ["A carrier's mass is the harmonic mean over directions.", "The distance to the next band is the least at one k-point, among the states within 0.1 eV of the edge.", "Spin–orbit coupling on its heavy atoms can change the masses markedly.", "Coordinates of k are in the reciprocal axes of the conventional cell.", "The remaining notes are on the crystal's structure and ground state.", "With spin–orbit coupling a gap in r²SCAN is usually too narrow, so it needn't be nearer the real one than the gap without."], "values": {"electron_mass_mₑ": 0.62, "electron_masses_by_direction_mₑ": {"in the ab plane": 0.63, "along c": 0.6}, "electron_density_of_states_mass_mₑ": 1.3, "effective_density_of_conduction_states_at_300_K_per_cm3": 3.6e+19, "conduction_bottom_at": "zone-boundary point k = (0.5, 0, 0.5)", "distance_to_the_next_conduction_band_eV": 1.07, "hole_mass_mₑ": 2.1, "hole_masses_by_direction_mₑ": {"in the ab plane": 2.2, "along c": 1.9}, "hole_density_of_states_mass_mₑ": 6.3, "effective_density_of_valence_states_at_300_K_per_cm3": 4e+20, "valence_top_at": "zone-boundary point k = (0, 0.5, 1)", "distance_to_the_next_valence_band_eV": 1.11}, "structure": {"cell": {"a": 5.875, "c": 14.126}, "sites": [["Ca", "6c", 0, 0, 0.2755], ["Bi", "3a", 0, 0, 0], ["Sb", "3b", 0, 0, 0.5], ["O", "18f", 0.0304, 0.287, 0.5842]], "relaxed_in": "r²SCAN", "starting_structure": "a calculated one from the Alexandria database"}, "ground_state": {"method": "r²SCAN", "program": "dft", "energy_above_hull_meV_per_atom": 56, "magnetic_order": "none"}, "notes_on_the_results": {"notes": ["The remaining notes are on the crystal's structure and ground state.", "Without spin–orbit coupling, a wide gap in r²SCAN of an oxide of Bi is typically within about 10% of the measured edge of absorption."]}, "run_times": {"this_property": ["r²SCAN single point with band energies (10 atoms, 4×4×4 k-mesh, bands at 60 k-points): 15 s on 4 vCPUs (Intel Xeon).", "r²SCAN single point with band energies, 4 runs (10 atoms, 4×4×4 k-mesh): from 6 s (bands at 265 k-points) to 11 s (bands at 320 k-points) on 16 vCPUs (AMD EPYC), summing to 33 s.", "BoltzTraP2, band interpolation and Boltzmann transport (10 atoms, 2 bands, 578 irreducible k-points): 5 s on 4 vCPUs (AMD EPYC).", "Together these used 10 vCPU-minutes."]}}